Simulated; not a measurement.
{"formula": "Y2Ru2In", "space_group": "P4/mbm", "property": "Mössbauer parameters", "of": {"nucleus": "99Ru"}, "method": {"name": "r²SCAN", "program": "dft", "known_error": "In our tests its isomer shifts missed 11 measured ones by 0.06 mm/s on average, of a range of 1.9."}, "notes": ["The parameters are for atoms at rest. Velocities are for the γ ray of 89.4 keV. The coupling is eQVzz, for the excited level's tabulated quadrupole moment Q of +231 mb (Stone, IAEA, INDC(NDS)-0833, 2021).", "The isomer shift is against Ru metal, from the density at the nucleus by a straight line that is fitted to the measured shifts of 11 sites. Four of those are complex ions, which we calculated in salts of our own choice. We haven't compared this nucleus's calculated couplings with measured ones.", "Spin–orbit coupling is left out, which can move the gradients at and beside In. In our tests it moved some heavy elements' by next to nothing, and Bi's in Bi₂Se₃ by over half."], "structure": {"cell": {"a": 7.061, "c": 4.257}, "sites": [["Y", "4g", 0.1783, 0.6783, 0], ["Ru", "4h", 0.3766, 0.8766, 0.5], ["In", "2b", 0, 0, 0.5]], "relaxed_in": "r²SCAN", "starting_structure": "a calculated one from the Alexandria database"}, "values": {"sites": {"Ru": {"isomer_shift_mm_per_s": -0.1, "quadrupole_coupling_mm_per_s": -0.53, "Vzz_1e21_V_per_m2": -6.78, "asymmetry": 0.71, "Vzz_axis": "at right angles to c"}}}, "ground_state": {"method": "r²SCAN", "program": "dft", "energy_above_hull_meV_per_atom": 58, "magnetic_order": "none"}, "notes_on_the_results": {"notes": ["By Löwdin's projections, Ru's d orbitals hold 7.57 electrons, and dxy + dx²−y² − (dxz + dyz)/2 − dz² is 0.00, with z along the axis of Vzz. These counts move charge from anions to cations, so they compare only between sites with like neighbours, and to about 0.03 electron. A positive imbalance makes Vzz more positive, but uneven p orbitals, which aren't counted, often outweigh it."]}, "run_times": {"this_property": ["r²SCAN single point with electric field gradients (10 atoms, 1,944 k-points): 31 s on 16 vCPUs (Intel Xeon).", "r²SCAN single point with electric field gradients (10 atoms, 882 k-points): 37 s on 4 vCPUs (Intel Xeon).", "r²SCAN single point (10 atoms, 400 k-points): 35 s on 4 vCPUs (Intel Xeon).", "Together these used 13 vCPU-minutes."]}}